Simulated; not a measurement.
{"formula": "GdZnPO", "space_group": "R-3m", "property": "electric field gradients and quadrupole couplings", "method": {"name": "r²SCAN", "program": "dft", "known_error": "In our tests on 74 crystals, none a known magnet or with a U, 83 quadrupole couplings lay typically 10% from the measured ones, but small ones can be far off, and in four salts with nearly degenerate d orbitals Fe's Mössbauer splittings were mostly 1.6 to 3 times too large."}, "notes": ["The gradients are for atoms at rest. Vzz is the tensor's principal value of largest size. A coupling is the size of eQVzz/h, for the isotope's tabulated quadrupole moment Q (Stone, IAEA, INDC(NDS)-0833, 2021).", "Spin–orbit coupling is left out, which can move the gradients at and beside Gd. In our tests it moved some heavy elements' by next to nothing, and Bi's in Bi₂Se₃ by over half.", "The gradient at Gd is less sure than the known error says: in our tests on three metals, Gd's was 0.4 to 1.6 times the measured one.", "The gradients are those of the magnetic state, whose order, uneven filling of the orbitals or slight distortion can give a site a gradient or an asymmetry that the structure's symmetry forbids. Where it makes a site's atoms differ, the largest is given. An NQR line leaves out the hyperfine field of that order, which would split it.", "The remaining notes are on the crystal's structure and ground state.", "The gap in r²SCAN is typically 20 to 30% too narrow, by our tests.", "r²SCAN can choose the wrong magnetic order, or give one to a crystal that really has none."], "caution": "The crystal's structure or ground state is in some doubt; see the notes after the results.", "structure": {"cell": {"a": 3.91, "c": 30.517}, "sites": [["Gd", "6c", 0, 0, 0.1196], ["Zn", "6c", 0, 0, 0.3037], ["P", "6c", 0, 0, 0.387], ["O", "6c", 0, 0, 0.1946]], "relaxed_in": "r²SCAN", "starting_structure": "a calculated one from the Materials Project"}, "values": {"sites": {"Gd": {"Vzz_1e21_V_per_m2": 0.47, "asymmetry": 0.02, "isotope": "155Gd", "quadrupole_coupling_size_MHz": 14.5, "highest_NQR_line_MHz": 7.27}, "Zn": {"Vzz_1e21_V_per_m2": 3.25, "asymmetry": 0.0, "Vzz_axis": "along c (towards a neighbouring P)", "isotope": "67Zn", "quadrupole_coupling_size_MHz": 9.6, "highest_NQR_line_MHz": 2.88}, "P": {"Vzz_1e21_V_per_m2": 0.38, "asymmetry": 0.03}, "O": {"Vzz_1e21_V_per_m2": -1.54, "asymmetry": 0.01, "isotope": "17O", "quadrupole_coupling_size_MHz": 0.954, "highest_NQR_line_MHz": 0.286}}}, "ground_state": {"method": "r²SCAN", "program": "dft", "energy_above_hull_meV_per_atom": 0, "magnetic_order": "antiferromagnetic"}, "notes_on_the_results": {"notes": ["The remaining notes are on the crystal's structure and ground state.", "Learned potentials relaxed some other structures of this formula and put them higher, and DFT didn't calculate them, so one may still be lower."]}, "run_times": {"this_property": ["r²SCAN single point with electric field gradients (16 atoms, 196 k-points, spin-polarised): 19 s on 16 vCPUs (AMD EPYC)."]}}